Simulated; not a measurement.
{"formula": "C11H12N4", "space_group": "P-1", "property": "spin–orbit splittings at the band edges", "method": {"name": "r²SCAN with spin–orbit coupling", "program": "dft", "known_error": "In our tests on 11 semiconductors with no atom heavier than tellurium, r²SCAN's split-off energies were typically 5% under the measured ones (in Carrier and Wei, arXiv:cond-mat/0403409), while its gaps are usually too narrow, and its spin splittings have had only one test against measurement (Sakano et al., arXiv:1205.3005)."}, "notes": ["The bands, and so the gap, were made self-consistent with spin–orbit coupling, with no atom moved.", "The crystal has an inversion, which with time reversal keeps every level twofold, so no band's spins are split.", "Coordinates of k are in the reciprocal axes of the conventional cell.", "The remaining notes are on the crystal's structure and ground state.", "In a crystal of molecules, the gap in r²SCAN+rVV10 was typically 35 to 45% narrower than by G₀W₀ in our tests."], "structure": {"cell": {"a": 6.943, "b": 7.533, "c": 9.594, "alpha": 80.71, "beta": 85.61, "gamma": 85.59}, "sites": [["C", "2i", 0.1145, 0.242, 0.1387], ["C", "2i", 0.1506, 0.2934, -0.0071], ["C", "2i", 0.1525, 0.065, 0.2009], ["C", "2i", 0.2004, 0.5301, 0.5941], ["C", "2i", 0.2243, 0.1677, 0.9095], ["C", "2i", 0.2285, 0.937, 0.1177], ["C", "2i", 0.2648, 0.9886, 0.9708], ["C", "2i", 0.2768, 0.7507, 0.1771], ["C", "2i", 0.286, 0.4381, 0.4748], ["C", "2i", 0.3494, 0.2428, 0.5085], ["C", "2i", 0.3475, 0.8554, 0.8886], ["H", "2i", 0.0598, 0.3415, 0.2042], ["H", "2i", 0.0809, 0.4544, 0.6488], ["H", "2i", 0.1247, 0.4327, 0.9449], ["H", "2i", 0.1262, 0.0232, 0.3137], ["H", "2i", 0.1483, 0.6682, 0.5563], ["H", "2i", 0.2288, 0.166, 0.5605], ["H", "2i", 0.2532, 0.2067, 0.7966], ["H", "2i", 0.3095, 0.5307, 0.6707], ["H", "2i", 0.3783, 0.8904, 0.7753], ["H", "2i", 0.4003, 0.1899, 0.412], ["H", "2i", 0.4051, 0.5142, 0.1216], ["H", "2i", 0.4666, 0.2229, 0.5811], ["N", "2i", 0.2479, 0.6922, 0.3127], ["N", "2i", 0.3089, 0.5113, 0.3441], ["N", "2i", 0.3557, 0.6422, 0.0827], ["N", "2i", 0.3936, 0.6902, 0.9426]], "relaxed_in": "r²SCAN+rVV10", "starting_structure": "a measured one from the Crystallography Open Database"}, "values": {"r²SCAN_gap_without_the_coupling_eV": 2.22, "r²SCAN_gap_with_the_coupling_eV": 2.22, "valence_top_at": "near k = (0.25, 0.46, 0.08)", "conduction_bottom_at": "zone-boundary point k = (0.5, 0.5, 0)", "valence_spin_splitting_meV": 0, "valence_spin_splitting_coefficient_α_eV_Å": 0, "conduction_spin_splitting_meV": 0, "conduction_spin_splitting_coefficient_α_eV_Å": 0}, "ground_state": {"method": "r²SCAN+rVV10", "program": "dft", "energy_above_hull_meV_per_atom": 234, "magnetic_order": "none"}, "notes_on_the_results": {"notes": ["Without the coupling, neither edge is a threefold level that lies clear of the other bands, so no split-off energy is given.", "The remaining notes are on the crystal's structure and ground state.", "Its volume ends 8% smaller than in the measured structure from which it began. The calculation leaves out thermal and zero-point expansion."]}, "run_times": {"this_property": ["r²SCAN single point, 2 runs (54 atoms): 7 s (24 k-points) and 15 s (80 k-points) on 16 vCPUs (AMD EPYC).", "r²SCAN single point with band energies, 3 runs (54 atoms, 24 k-points): from 9 s (bands at 30 k-points) to 18 s (bands at 108 k-points) on 16 vCPUs (AMD EPYC), summing to 39 s.", "r²SCAN+SOC single point with band energies (54 atoms, 24 k-points, with a search for the band edges over many further k-points): 20 s on 16 vCPUs (AMD EPYC).", "Together these used 22 vCPU-minutes."]}}